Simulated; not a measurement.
{"material": "amorphous Si₀.₆Ca₀.₄O₁.₆ on monolayer MoS₂", "family": "amorphous insulators on monolayer channels", "design": {"channel": "MoS2", "host": "Si", "guest": "Ca", "share": 0.4, "nitrogen": 0}, "what": "one periodic stack of amorphous Si₀.₆Ca₀.₄O₁.₆ and monolayer MoS₂, with two interfaces", "formula": "Ca20Mo12H8O84S24Si30", "method": "A stack is periodic, with one perfect trigonal prismatic sheet of 12 formula units between the two faces of a film of the insulator. The film was melted and quenched alone by the learned potential PET-MAD, with every mass set to 25 u, and four hydrogens on each face, which extra anions balance (two H₂O in an oxide). Restraints kept it within 21 Å, the anions apart, and each hydrogen on an anion near its face. That potential, with D3's dispersion, laid the sheet on the film and set the stack's height. Then r²SCAN+rVV10 relaxed its atoms for up to about eight steps at Γ, and r²SCAN at one other k-point lined up the sheet and the film's middle by the potentials at their atoms. The insulator's edges are medians over 6 cells of the glass alone, which PET-MAD quenched and r²SCAN relaxed. They are from PBE0 with 1/ε∞ of exact exchange, in one snapshot of PET-MAD's zero-point and 300 K vibrations. The sheet is cut from the 2H crystal, as r²SCAN+rVV10 relaxes that. Its edges are the free sheet's in HSE06, each moved as spin–orbit coupling moves r²SCAN's. The code is our DFT code, but for the crystal, the spin–orbit shifts and the glass's ε∞, which are VASP's.", "check_against_measurements": {"summary": "This method failed its check, against 20 barriers for holes by photoemission on MoS₂ and WS₂ of one or more layers. A change of insulator was 1.31 eV off (root mean square), where 0.5 was allowed and predicting no change gives 1.28. The values were 1.0 eV off, and the worst, one each of TiO₂ and ZnO, 2.5 eV. Three changes of channel on silica were 0.95 eV off, against 0.57. Six conduction edges by internal photoemission were from 0.4 eV too low to 1.4 eV too high. These figures are from before hydrogen was tethered to the anions in the melt. The channel's gap, which the barrier for electrons subtracts, is unchecked, as are the density, the permittivity and the bonds.", "properties": {}}, "caveats": ["The barriers rest on the dipoles of the film's faces, which the potential and the assumed amount of hydrogen set, and the standard errors leave that out. The potential feels no long-range field, and nothing keeps a film unpolarised. So a stack's barriers are for the film's middle, between faces whose own can differ by 2 eV. An insulator that is grown on a sheet may meet it quite differently, and its screening of the sheet's gap isn't included.", "A stack has a gap if r²SCAN gives it over 0.3 eV at its one k-point. The others are averaged in, and the mean is unsound if they are the majority.", "By our own rule, a cell is partly crystallised if its cations' strongest Bragg peak is over half a perfect crystal's. Glassy ones have 0.15 to 0.4 of it, and some lie between.", "The hybrid's gaps of these glasses can miss those of real films by about 2 eV either way. Silica's is 9.9 eV against a measured 8.9 (Afanas'ev and Stesmans, 2000).", "The quick quench leaves defects in some films, such as molecules of water, or silicon with under four anions."], "against_photoemission": "This very pair wasn't compared. In the check's SiO₂ on monolayer MoS₂, the insulator's conduction edge over the channel's valence edge is 1.41 eV above one group's measured value. In the check's SiO₂ on multilayer MoS₂, the insulator's conduction edge over the channel's valence edge is 0.97 eV above one group's measured value. This design may miss by another amount.", "this_stack": {"electron_barrier_ev": 3.286, "hole_barrier_ev": 2.511, "r2scan_gap_at_one_k_point_ev": 1.684}, "mean_of_all_stacks": {"electron_barrier_ev": 3.211, "hole_barrier_ev": 2.586, "percent_with_a_gap": 100.0}, "partly_crystallised": false, "strongest_bragg_peak_of_the_cations": 0.227, "closest_pair_across_without_hydrogen": {"atoms": "S–O", "angstrom": 3.01}, "hydrogens_on_no_anion": 0, "oxygens_with_two_or_more_hydrogens": 0, "silicons_with_under_four_anions": 0, "quench_ps": 14.7, "structure_from_learned_potential": {"lattice_angstrom": [[11.0, 0.0, 0.0], [-5.5, 9.526, 0.0], [0.0, 0.0, 27.808]], "sites_fractional": [["Mo", 0.173, 0.6675, 0.0558], ["S", 0.8383, 0.3336, 0.0001], ["S", 0.8398, 0.3329, 0.1117], ["Mo", 0.3389, 0.0001, 0.0562], ["S", 0.006, 0.6669, 0.0002], ["S", 0.007, 0.6679, 0.1119], ["Mo", 0.1738, 0.1661, 0.0553], ["S", 0.8396, 0.8324, 0.9998], ["S", 0.8401, 0.8347, 0.1119], ["Mo", 0.3405, 0.5005, 0.0554], ["S", 0.0056, 0.1657, 0.9997], ["S", 0.006, 0.1653, 0.1101], ["Mo", 0.506, 0.834, 0.0558], ["S", 0.174, 0.5013, 0.9996], ["S", 0.1732, 0.4999, 0.1112], ["Mo", 0.5061, 0.3323, 0.0563], ["S", 0.1732, 0.9991, 0.9997], ["S", 0.1722, 0.0008, 0.1119], ["Mo", 0.6737, 0.6679, 0.0563], ["S", 0.3411, 0.3338, 0.9996], ["S", 0.3393, 0.334, 0.1112], ["Mo", 0.8381, 0.9983, 0.0552], ["S", 0.5075, 0.6677, 0.9999], ["S", 0.5058, 0.6672, 0.1117], ["Mo", 0.6724, 0.1663, 0.056], ["S", 0.339, 0.8349, 0.0003], ["S", 0.3392, 0.8337, 0.1121], ["Mo", 0.8409, 0.5002, 0.0564], ["S", 0.5057, 0.1661, 0.0002], ["S", 0.5062, 0.1663, 0.1121], ["Mo", 0.0062, 0.8338, 0.0559], ["S", 0.6737, 0.4996, 0.0018], ["S", 0.6737, 0.5006, 0.112], ["Mo", 0.0058, 0.3334, 0.0551], ["S", 0.6717, 0.0001, 0.9997], ["S", 0.6735, 0.0003, 0.1117], ["O", 0.66, 0.2762, 0.2737], ["Ca", 0.0639, 0.3268, 0.4732], ["O", 0.4929, 0.3909, 0.4362], ["O", 0.6115, 0.3894, 0.727], ["Si", 0.6229, 0.348, 0.7852], ["Ca", 0.318, 0.0797, 0.8022], ["Si", 0.4514, 0.5929, 0.3471], ["O", 0.5689, 0.7098, 0.6725], ["O", 0.7387, 0.0099, 0.2566], ["Ca", 0.1104, 0.5692, 0.3613], ["O", 0.3347, 0.2168, 0.7317], ["Si", 0.121, 0.8006, 0.5336], ["Si", 0.9104, 0.9731, 0.4428], ["O", 0.5535, 0.1834, 0.7925], ["O", 0.6564, 0.8483, 0.5858], ["O", 0.9949, 0.2817, 0.2112], ["O", 0.528, 0.8997, 0.8277], ["Ca", 0.9758, 0.7344, 0.6282], ["O", 0.0234, 0.5098, 0.8896], ["Ca", 0.2229, 0.5116, 0.8629], ["Ca", 0.5562, 0.7402, 0.787], ["O", 0.287, 0.5721, 0.6659], ["O", 0.6896, 0.5397, 0.8941], ["O", 0.0379, 0.7544, 0.7941], ["O", 0.3486, 0.1704, 0.3758], ["O", 0.4891, 0.0649, 0.594], ["Si", 0.9958, 0.016, 0.6514], ["O", 0.7484, 0.1561, 0.4425], ["O", 0.3994, 0.5488, 0.745], ["O", 0.9747, 0.1, 0.698], ["O", 0.7897, 0.4214, 0.7933], ["O", 0.902, 0.0709, 0.4003], ["Si", 0.5887, 0.2208, 0.6188], ["O", 0.0434, 0.6365, 0.552], ["O", 0.0217, 0.5101, 0.4648], ["O", 0.9647, 0.3323, 0.3919], ["Ca", 0.8793, 0.2728, 0.2841], ["O", 0.3261, 0.9522, 0.8633], ["Si", 0.7075, 0.4075, 0.308], ["O", 0.2817, 0.3623, 0.4942], ["O", 0.147, 0.7162, 0.2998], ["Si", 0.6923, 0.485, 0.5486], ["O", 0.1244, 0.1139, 0.8083], ["O", 0.2553, 0.7136, 0.8158], ["O", 0.5442, 0.0357, 0.5061], ["O", 0.7314, 0.7626, 0.2333], ["Ca", 0.1777, 0.1402, 0.5438], ["Si", 0.4232, 0.5694, 0.6884], ["O", 0.893, 0.0796, 0.847], ["O", 0.5143, 0.6377, 0.2926], ["O", 0.0571, 0.7901, 0.48], ["Si", 0.3629, 0.0296, 0.3837], ["O", 0.1064, 0.9674, 0.6618], ["O", 0.4119, 0.426, 0.3508], ["Si", 0.8103, 0.0454, 0.7189], ["Si", 0.5987, 0.5555, 0.8482], ["Si", 0.8215, 0.9247, 0.2573], ["O", 0.3471, 0.9303, 0.2459], ["Ca", 0.9029, 0.5863, 0.8473], ["Si", 0.6161, 0.6145, 0.2569], ["O", 0.8729, 0.8962, 0.3083], ["O", 0.8448, 0.8599, 0.6454], ["Ca", 0.1918, 0.3015, 0.7458], ["Si", 0.4663, 0.3393, 0.3813], ["O", 0.2163, 0.2318, 0.2109], ["O", 0.1765, 0.7414, 0.6508], ["Si", 0.1726, 0.7501, 0.7722], ["O", 0.49, 0.6209, 0.4683], ["Ca", 0.305, 0.9708, 0.6742], ["O", 0.1452, 0.2662, 0.8899], ["O", 0.7633, 0.9198, 0.7565], ["O", 0.0131, 0.4597, 0.6602], ["Ca", 0.838, 0.3782, 0.7159], ["O", 0.2807, 0.8989, 0.7486], ["Si", 0.5946, 0.7527, 0.4354], ["Si", 0.1554, 0.601, 0.6761], ["Si", 0.0552, 0.1925, 0.8387], ["O", 0.8692, 0.4701, 0.3244], ["Si", 0.9591, 0.4947, 0.5184], ["O", 0.619, 0.3688, 0.3607], ["Si", 0.8346, 0.1739, 0.3912], ["O", 0.5886, 0.6914, 0.3821], ["O", 0.0958, 0.3356, 0.8097], ["O", 0.7254, 0.2465, 0.646], ["O", 0.0163, 0.1112, 0.6044], ["Ca", 0.9204, 0.2616, 0.6144], ["Si", 0.064, 0.1872, 0.2338], ["O", 0.7123, 0.9873, 0.6702], ["Si", 0.585, 0.0323, 0.4516], ["O", 0.9635, 0.0198, 0.2228], ["Ca", 0.938, 0.7275, 0.312], ["O", 0.229, 0.9022, 0.4088], ["O", 0.7969, 0.4695, 0.5076], ["O", 0.4299, 0.4305, 0.6688], ["O", 0.7825, 0.6294, 0.5763], ["O", 0.0079, 0.925, 0.413], ["O", 0.3797, 0.9647, 0.3331], ["Ca", 0.8287, 0.8481, 0.5482], ["Ca", 0.0714, 0.0747, 0.3397], ["O", 0.4707, 0.2171, 0.6562], ["O", 0.9603, 0.3616, 0.5419], ["O", 0.5409, 0.4068, 0.8185], ["O", 0.1469, 0.9487, 0.3029], ["Si", 0.4611, 0.3182, 0.6976], ["O", 0.4721, 0.5835, 0.8578], ["O", 0.2887, 0.8643, 0.5373], ["O", 0.3601, 0.1277, 0.5239], ["Si", 0.4182, 0.0286, 0.5395], ["Ca", 0.92, 0.8943, 0.8013], ["Si", 0.4453, 0.4567, 0.4816], ["O", 0.9796, 0.0595, 0.4908], ["Si", 0.3755, 0.8439, 0.8519], ["O", 0.727, 0.6852, 0.8202], ["Ca", 0.825, 0.4471, 0.4192], ["Ca", 0.5739, 0.0413, 0.2847], ["O", 0.7595, 0.8309, 0.4564], ["O", 0.3698, 0.743, 0.8987], ["O", 0.0637, 0.8863, 0.5636], ["O", 0.4991, 0.0785, 0.416], ["Si", 0.2434, 0.8814, 0.2944], ["O", 0.5589, 0.8791, 0.436], ["O", 0.8138, 0.1793, 0.7415], ["O", 0.5141, 0.5004, 0.2169], ["O", 0.9771, 0.6778, 0.3923], ["Si", 0.0656, 0.8159, 0.4237], ["O", 0.0619, 0.2258, 0.2895], ["O", 0.6302, 0.3448, 0.5805], ["O", 0.5579, 0.4779, 0.5225], ["O", 0.7388, 0.1351, 0.3454], ["Si", 0.6827, 0.8449, 0.6411], ["O", 0.3207, 0.6067, 0.3602], ["O", 0.701, 0.5464, 0.286], ["O", 0.1257, 0.6159, 0.7343], ["Ca", 0.714, 0.1128, 0.8159], ["H", 0.5595, 0.481, 0.1907], ["H", 0.3064, 0.8927, 0.215], ["H", 0.2958, 0.3225, 0.2185], ["H", 0.9608, 0.2632, 0.1786], ["H", 0.4493, 0.7274, 0.8966], ["H", 0.1185, 0.2103, 0.9186], ["H", 0.6398, 0.4679, 0.9177], ["H", 0.9801, 0.4489, 0.9166]]}, "structure_after_r2scan": {"lattice_angstrom": [[11.0, 0.0, 0.0], [-5.5, 9.526, 0.0], [0.0, 0.0, 27.808]], "sites_fractional": [["Mo", 0.171, 0.6559, 0.0548], ["S", 0.8374, 0.3228, 0.9988], ["S", 0.8382, 0.3214, 0.1109], ["Mo", 0.3371, 0.9888, 0.0554], ["S", 0.004, 0.6559, 0.9989], ["S", 0.0053, 0.6565, 0.1115], ["Mo", 0.172, 0.1557, 0.0547], ["S", 0.8371, 0.8211, 0.9986], ["S", 0.8374, 0.8229, 0.1113], ["Mo", 0.3384, 0.4893, 0.0545], ["S", 0.0042, 0.1546, 0.9986], ["S", 0.0042, 0.1543, 0.1098], ["Mo", 0.5037, 0.8224, 0.0548], ["S", 0.1722, 0.4901, 0.9982], ["S", 0.1716, 0.4888, 0.1107], ["Mo", 0.504, 0.3211, 0.0555], ["S", 0.1711, 0.9884, 0.9987], ["S", 0.1706, 0.9895, 0.1114], ["Mo", 0.6709, 0.6563, 0.0553], ["S", 0.3393, 0.3223, 0.9986], ["S", 0.3379, 0.3229, 0.1107], ["Mo", 0.8365, 0.9877, 0.0545], ["S", 0.5051, 0.6564, 0.9985], ["S", 0.5037, 0.6561, 0.1111], ["Mo", 0.6707, 0.1549, 0.0549], ["S", 0.3368, 0.8234, 0.999], ["S", 0.3372, 0.8219, 0.1114], ["Mo", 0.8389, 0.4893, 0.0556], ["S", 0.5036, 0.1549, 0.999], ["S", 0.5045, 0.1547, 0.1116], ["Mo", 0.004, 0.8225, 0.0552], ["S", 0.6708, 0.4878, 0.0006], ["S", 0.6712, 0.4892, 0.1116], ["Mo", 0.0051, 0.3227, 0.0543], ["S", 0.6698, 0.9884, 0.9983], ["S", 0.6708, 0.9884, 0.1111], ["O", 0.6613, 0.2789, 0.2724], ["Ca", 0.0632, 0.3289, 0.473], ["O", 0.4954, 0.3931, 0.4365], ["O", 0.6167, 0.3967, 0.7273], ["Si", 0.6278, 0.3545, 0.7855], ["Ca", 0.3233, 0.0862, 0.803], ["Si", 0.4493, 0.5936, 0.3476], ["O", 0.573, 0.7188, 0.6764], ["O", 0.7343, 0.007, 0.2569], ["Ca", 0.1111, 0.5738, 0.3675], ["O", 0.3396, 0.2222, 0.7317], ["Si", 0.1225, 0.8048, 0.5339], ["Si", 0.9073, 0.9753, 0.4426], ["O", 0.5588, 0.1896, 0.7922], ["O", 0.654, 0.8468, 0.5875], ["O", 0.9877, 0.2779, 0.211], ["O", 0.5323, 0.9042, 0.8269], ["Ca", 0.9776, 0.7374, 0.629], ["O", 0.0253, 0.5116, 0.8912], ["Ca", 0.2264, 0.5181, 0.8632], ["Ca", 0.5626, 0.7463, 0.7863], ["O", 0.2913, 0.5797, 0.6675], ["O", 0.6959, 0.5466, 0.8939], ["O", 0.0424, 0.7618, 0.7954], ["O", 0.3434, 0.1703, 0.3772], ["O", 0.4896, 0.0687, 0.5949], ["Si", 0.9989, 0.0216, 0.651], ["O", 0.7459, 0.1587, 0.442], ["O", 0.4008, 0.5515, 0.7466], ["O", 0.9802, 0.1064, 0.6978], ["O", 0.7946, 0.429, 0.7937], ["O", 0.8949, 0.0687, 0.3993], ["Si", 0.5917, 0.226, 0.6185], ["O", 0.0455, 0.64, 0.5511], ["O", 0.0222, 0.515, 0.463], ["O", 0.9641, 0.3325, 0.3916], ["Ca", 0.8814, 0.2794, 0.2851], ["O", 0.3336, 0.9595, 0.8642], ["Si", 0.7036, 0.4072, 0.3079], ["O", 0.2816, 0.3622, 0.4933], ["O", 0.1468, 0.7154, 0.3038], ["Si", 0.6939, 0.4885, 0.5482], ["O", 0.1297, 0.1215, 0.8096], ["O", 0.2585, 0.7197, 0.8166], ["O", 0.5463, 0.0396, 0.5069], ["O", 0.7238, 0.7592, 0.2325], ["Ca", 0.1758, 0.1407, 0.5425], ["Si", 0.4264, 0.5759, 0.6901], ["O", 0.8971, 0.0866, 0.848], ["O", 0.5084, 0.6359, 0.2926], ["O", 0.0587, 0.796, 0.4803], ["Si", 0.3597, 0.0303, 0.3842], ["O", 0.1097, 0.9728, 0.6609], ["O", 0.4086, 0.4266, 0.3518], ["Si", 0.8169, 0.0534, 0.719], ["Si", 0.6036, 0.5615, 0.8482], ["Si", 0.8159, 0.9206, 0.2568], ["O", 0.3432, 0.9214, 0.2467], ["Ca", 0.9092, 0.5923, 0.8482], ["Si", 0.6099, 0.6119, 0.2569], ["O", 0.8681, 0.8909, 0.3074], ["O", 0.8476, 0.8654, 0.6458], ["Ca", 0.1964, 0.3071, 0.7469], ["Si", 0.4629, 0.339, 0.3818], ["O", 0.2087, 0.2288, 0.2097], ["O", 0.1815, 0.7494, 0.6511], ["Si", 0.1764, 0.7571, 0.7731], ["O", 0.4878, 0.6215, 0.4677], ["Ca", 0.3091, 0.9791, 0.6749], ["O", 0.1463, 0.2729, 0.8915], ["O", 0.7705, 0.9293, 0.7573], ["O", 0.0178, 0.468, 0.6602], ["Ca", 0.8429, 0.3858, 0.7159], ["O", 0.2851, 0.9059, 0.7496], ["Si", 0.5934, 0.7538, 0.4352], ["Si", 0.1596, 0.6091, 0.6767], ["Si", 0.0593, 0.1996, 0.8397], ["O", 0.8645, 0.472, 0.3256], ["Si", 0.9608, 0.5002, 0.5169], ["O", 0.6125, 0.3645, 0.3598], ["Si", 0.8317, 0.1755, 0.3908], ["O", 0.5884, 0.6935, 0.3817], ["O", 0.1005, 0.3423, 0.8103], ["O", 0.7296, 0.254, 0.6457], ["O", 0.0168, 0.1156, 0.6039], ["Ca", 0.9255, 0.2708, 0.6138], ["Si", 0.0567, 0.1829, 0.233], ["O", 0.7172, 0.9944, 0.6708], ["Si", 0.5835, 0.0338, 0.4522], ["O", 0.957, 0.0157, 0.222], ["Ca", 0.9356, 0.7238, 0.312], ["O", 0.2245, 0.8983, 0.4072], ["O", 0.7991, 0.4767, 0.5065], ["O", 0.4363, 0.4396, 0.6699], ["O", 0.7837, 0.6311, 0.5771], ["O", 0.0096, 0.9318, 0.4135], ["O", 0.3797, 0.9704, 0.333], ["Ca", 0.827, 0.8496, 0.5497], ["Ca", 0.0648, 0.0701, 0.3388], ["O", 0.4757, 0.2264, 0.6558], ["O", 0.9613, 0.3666, 0.5403], ["O", 0.5448, 0.4123, 0.8187], ["O", 0.144, 0.9467, 0.302], ["Si", 0.4661, 0.3253, 0.698], ["O", 0.4773, 0.5898, 0.8584], ["O", 0.2901, 0.8676, 0.5375], ["O", 0.3605, 0.13, 0.5244], ["Si", 0.4193, 0.0317, 0.5403], ["Ca", 0.9248, 0.9017, 0.803], ["Si", 0.4457, 0.4584, 0.4817], ["O", 0.9759, 0.0639, 0.4903], ["Si", 0.3814, 0.8501, 0.8521], ["O", 0.7311, 0.6904, 0.8197], ["Ca", 0.8174, 0.4487, 0.4192], ["Ca", 0.5726, 0.0434, 0.2838], ["O", 0.7586, 0.8307, 0.456], ["O", 0.378, 0.7495, 0.8986], ["O", 0.0637, 0.8892, 0.5639], ["O", 0.4938, 0.0773, 0.4173], ["Si", 0.2417, 0.8798, 0.2955], ["O", 0.5586, 0.881, 0.4363], ["O", 0.8219, 0.1884, 0.7414], ["O", 0.5075, 0.4958, 0.2173], ["O", 0.9684, 0.6799, 0.3935], ["Si", 0.0621, 0.8187, 0.424], ["O", 0.0559, 0.2211, 0.2889], ["O", 0.6324, 0.345, 0.5782], ["O", 0.5597, 0.4832, 0.5225], ["O", 0.7356, 0.1393, 0.3451], ["Si", 0.685, 0.8497, 0.6427], ["O", 0.3201, 0.6087, 0.362], ["O", 0.6959, 0.5454, 0.2861], ["O", 0.1288, 0.6237, 0.7348], ["Ca", 0.7183, 0.1172, 0.8153], ["H", 0.5526, 0.4701, 0.1929], ["H", 0.304, 0.8697, 0.2175], ["H", 0.2883, 0.3201, 0.2167], ["H", 0.956, 0.2639, 0.1782], ["H", 0.4548, 0.7299, 0.895], ["H", 0.1101, 0.2169, 0.9201], ["H", 0.6462, 0.4755, 0.9179], ["H", 0.9743, 0.4332, 0.9124]]}, "definitions": "The barrier for holes is the channel's valence edge less the insulator's, and that for electrons is the insulator's conduction edge less the channel's. By our own rule, the glass's valence edge passes over one filled level for every 20 anions, which in oxides usually puts it 0.2 to 0.7 eV under the highest, and with nitrogen can put it further. Its conduction edge passes over up to as many empty levels that are spread over fewer than ten atoms.", "run_times": ["r²SCAN and HSE06 on the channel in our DFT code, 2 runs (3 to 12 atoms): 8 to 30 s each on 16 vCPUs (AMD EPYC, Intel Xeon).", "melt, quench and vibrations of the glass with PET-MAD, 6 runs (117 atoms): 1,856 to 2,880 s each on 4 vCPUs (AMD EPYC).", "r²SCAN relaxation of the glass in our DFT code, 6 runs (117 atoms): 149 to 402 s each on 16 vCPUs (AMD EPYC).", "levels of the glass in our DFT code, once with HSE06 and twice with dielectric-dependent PBE0, 6 runs (117 atoms): 276 to 575 s each on 16 vCPUs (AMD EPYC).", "melt and quench of the film with PET-MAD, 16 runs (142 atoms): 2,393 to 6,678 s each on 4 vCPUs (AMD EPYC).", "relaxation of the sheet on the film with PET-MAD and D3, 16 runs (178 atoms): 488 to 1,239 s each on 4 vCPUs (AMD EPYC).", "r²SCAN+rVV10 relaxation of the stack in our DFT code, 16 runs (178 atoms): 70 to 119 s each on 16 vCPUs (AMD EPYC, Intel Xeon)."]}